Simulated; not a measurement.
{"formula": "Mg2GaPN4", "space_group": "Pmn2_1", "property": "point defect", "of": {"defect": "Li on Mg's site"}, "method": {"name": "r²SCAN supercell at one k-point, searched from several starting structures in PBEsol, corrected for its size, and set against HSE06's band edges", "program": "VASP 6.6.1, with our DFT code for the band edges and the permittivity, and pydefect 0.10.1 for the correction", "known_error": "Twenty-four acceptors' levels were 0.26 eV from measured ones on average, and mostly too deep, and localised holes were up to 0.8 eV too deep; formation energies were 0.5 eV off for Schottky and Frenkel pairs, nearly all in halides, and a like calculation of neutral oxygen vacancies was 0.8 eV off."}, "notes": ["Charges from +1 to −1 were calculated, in a supercell of 64 atoms whose images lie 9.8 Å apart. There, at one mean-value k-point, away from Γ, VASP relaxed nine defect structures with PBEsol, and then, with r²SCAN, the best at each charge that the defect held. A relaxation stops, often at its first step in the second functional, once it is predicted to gain under 4 meV more in the first or 8 meV in the second, and that gain is counted. One that runs out of steps may have up to 50 meV left. The size correction (after Kumagai and Oba) uses a static permittivity of 7.3 to 9.7 by axis.", "The remaining notes are on the crystal's structure and ground state.", "The gap in r²SCAN is typically 20 to 30% too narrow, by our tests."], "caution": "Some of these results are doubtful; see the notes after them.", "structure": {"cell": {"a": 6.144, "b": 5.633, "c": 5.075}, "sites": [["Mg", "4b", 0.2479, 0.171, 0], ["Ga", "2a", 0, 0.3542, 0.4933], ["P", "2a", 0, 0.6644, 0.9904], ["N", "2a", 0, 0.3924, 0.1112], ["N", "2a", 0, 0.6553, 0.667], ["N", "4b", 0.2226, 0.8126, 0.089]], "relaxed_in": "r²SCAN", "starting_structure": "a calculated one from the Alexandria database"}, "values": {"host_band_gap_eV": 4.05, "stable_charges": [0, -1], "further_charges_may_be_stable": true, "transition_levels": [{"charges": "0/-1", "above_valence_band_eV": 1.0, "below_conduction_band_eV": 3.05, "kind": "hole localised at the defect"}], "formation_energy_with_fermi_level_at_valence_band_top_eV": {"0": 1.75, "-1": 2.75}, "formation_energy_with_fermi_level_in_mid_gap_eV": 0.73, "growth_for_these_energies": {"favours_the_defect": "most", "chemical_potentials_from_elements_at_0_K_eV": {"Li": -0.71, "Mg": -1.28}, "in_equilibrium_with": ["the phases into which the crystal would decompose, in its place", "N₂ gas at 1000 K and 1 bar", "solid Mg₂PN₃ from the Materials Project", "solid LiPN₂ from the Materials Project", "solid Li₇PN₄ from the Materials Project"]}, "unpaired_electrons": {"0": 1, "-1": 0}, "capture_of_a_carrier": {"charge_before": 0, "captures": "electron", "zero_phonon_line_eV": 3.05, "relaxation_energy_eV": 0.62, "mean_phonon_energy_meV": 81, "huang_rhys_factor": 7.6, "classical_barrier_to_nonradiative_capture_eV": 2.39, "emission_peak_if_radiative_eV": 2.43, "emission_width_at_300_K_eV": 0.55}}, "ground_state": {"method": "r²SCAN", "program": "our DFT code", "energy_above_hull_meV_per_atom": 34, "magnetic_order": "none"}, "notes_on_the_results": {"notes": ["Aligned by the mean electrostatic potential, HSE06's valence-band top lies 0.68 eV below r²SCAN's, and its conduction-band bottom 0.24 eV above r²SCAN's, whose gap is 3.13 eV with the supercell's settings. Unless it is said below, a deep level stays put while those edges move, so its depth changes by that edge's shift.", "At the level (0/−1) the hole is localised on a single N (one with 1 Ga, 1 Li, 1 Mg and 1 P neighbours). Its energy is taken from the orbital that it empties, in the distorted cell with that orbital filled, since r²SCAN would spread it out, and moves with the valence-band top from r²SCAN to HSE06. It isn't known whether the defect can turn positive, since no starting structure put a second hole into the first one's distortion.", "At a charge of −1, it has 4 N at 1.99 to 2.10 Å, where Mg had 4 N at 2.02 to 2.10 Å. At a charge of 0 the defect has the localised hole. 50% of its orbital is on one N, with 14% on another N nearby. The first N's bond to P, of 1.62 Å, lengthens by 0.05 Å, its bond to Ga, of 1.89 Å, lengthens by 0.06 Å, its bond to Li, of 1.99 Å, lengthens by 0.11 Å, and its bond to Mg, of 2.00 Å, lengthens by 0.06 Å.", "These energies put the crystal 34 meV per atom above its competing phases of other formulas, so it is taken as level with them, which narrows the chemical potentials' range or fixes them.", "At a charge of 0 the defect can capture an electron from the conduction-band bottom, which frees 3.05 eV. The atoms then move, by 1.0 amu^½ Å in mass-weighted distance, and give 0.62 eV to phonons, so the emission peaks at 2.43 eV. Of that relaxation, 0.23 eV is the correction for the cell's size, mostly for the ions' polarisation beyond it. The motion and its forces are only those within the cell. By the forces that set off that motion, the phonons' mean energy is 81 meV, and so the Huang–Rhys factor is 7.6. That makes the band 0.53 eV wide at half its height in the cold, and 0.55 eV at 300 K. The two states' parabolas cross 2.4 eV up, which is the classical barrier to capture without light. Any error in HSE06's gap passes into these energies. Stiff modes rule the phonons' mean energy, so the Huang–Rhys factor is a lower bound. In our tests in GaN, this method's emission peaks were 0.15 to 0.9 eV too low.", "By this method a hole also traps itself in the perfect crystal, by perhaps 0.16 eV, so no more than the rest of its depth binds it to the defect.", "N₂ is taken as no richer than at 1000 K and 1 bar, and all else is at 0 K. With the Fermi level less than 1.30 eV below the conduction-band bottom its energy is below zero, so it would form until it had pushed the Fermi level back.", "Only the nearest neighbours are listed, so longer bonds may be left out. HSE06 often makes so wide a gap too narrow, by a few tenths of an eV or, in the widest, by over 2 eV, so levels may lie further from one edge or both than is given, and one just inside the true gap may be missed. The edges' error also passes into the formation energies of charged states, and of those with a shallow or localised carrier."]}, "run_times": {"this_property": ["Our DFT code, r²SCAN single point (16 atoms, 54 k-points): 19 s on 4 vCPUs (Intel Xeon Platinum 8375C).", "Our DFT code, HSE06 single point with band energies (16 atoms, 36 k-points, bands at 1 k-point): 40 s on 16 vCPUs (AMD EPYC).", "Our DFT code, r²SCAN single point with band energies (16 atoms, 108 k-points, bands at 4 k-points): 10 s on 4 vCPUs (Intel Xeon 6975P-C).", "Our DFT code, r²SCAN DFPT Γ-point phonons, permittivity and Born charges with their ground state (16 atoms, 54 k-points, further k-points of its own for the field's response): 47 s on 16 vCPUs (AMD EPYC).", "pydefect, finite-size charge corrections, 15 runs: 2 to 3 s each on 4 vCPUs (AMD EPYC), summing to 44 s.", "Its runs, timed or not, include those on the perfect crystal, and any on an element, but not those behind its hull of competing phases."]}}